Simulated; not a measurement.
{"formula": "LaZnTl", "space_group": "P6_3/mmc", "property": "electric field gradients and quadrupole couplings", "method": {"name": "r²SCAN", "program": "dft", "known_error": "In our tests on 74 crystals, none a known magnet or with a U, 83 quadrupole couplings lay typically 10% from the measured ones, but small ones can be far off, and in four salts with nearly degenerate d orbitals Fe's Mössbauer splittings were mostly 1.6 to 3 times too large."}, "notes": ["The gradients are for atoms at rest. Vzz is the tensor's principal value of largest size. A coupling is the size of eQVzz/h, for the isotope's tabulated quadrupole moment Q (Stone, IAEA, INDC(NDS)-0833, 2021).", "Spin–orbit coupling is left out, which can move the gradients at and beside Tl. In our tests it moved some heavy elements' by next to nothing, and Bi's in Bi₂Se₃ by over half.", "We haven't compared a gradient at Tl with measurement, so the known error doesn't cover it.", "The gradients are those of the magnetic state, whose order, uneven filling of the orbitals or slight distortion can give a site a gradient or an asymmetry that the structure's symmetry forbids. Where it makes a site's atoms differ, the largest is given. An NQR line leaves out the hyperfine field of that order, which would split it.", "The remaining notes are on the crystal's structure and ground state.", "A real form can lie above another if it is made at high pressure or temperature. DFT can also misrank two forms, as r²SCAN puts rutile above anatase, and hcp Co above bcc."], "caution": "Some of these results are doubtful; see the notes after them.", "values": {"sites": {"La": {"Vzz_1e21_V_per_m2": -0.12, "asymmetry": 0.0, "Vzz_axis": "along c", "isotope": "139La", "quadrupole_coupling_size_MHz": 0.614, "highest_NQR_line_MHz": 0.132}, "Zn": {"Vzz_1e21_V_per_m2": 6.2, "asymmetry": 0.0, "isotope": "67Zn", "quadrupole_coupling_size_MHz": 18.3, "highest_NQR_line_MHz": 5.49}, "Tl": {"Vzz_1e21_V_per_m2": 8.62, "asymmetry": 0.0}}}, "structure": {"cell": {"a": 4.763, "c": 8.003}, "sites": [["La", "2a", 0, 0, 0], ["Zn", "2c", "1/3", "2/3", 0.25], ["Tl", "2d", "1/3", "2/3", 0.75]], "relaxed_in": "r²SCAN", "starting_structure": "a calculated one from the Materials Project"}, "ground_state": {"method": "r²SCAN", "program": "dft", "energy_above_hull_meV_per_atom": 45, "magnetic_order": "ferromagnetic", "kind_of_order_is_decided_in_this_method": false}, "notes_on_the_results": {"notes": ["At La, a coarser mesh of k-points changes the gradient by 10%.", "At Zn and Tl, a coarser mesh of k-points may change the gradient by up to a quarter, or by 0.04 × 10²¹ V/m² where it is small.", "The remaining notes are on the crystal's structure and ground state.", "The crystal lies 45 meV per atom above another structure of this formula, one from OQMD in space group P6_3mc.", "DFT often gives a metal weak moments that the real one lacks, so this one's may not be real."]}, "run_times": {"this_property": ["r²SCAN single point with electric field gradients, 2 runs (6 atoms, spin-polarised): 23 s (1,568 k-points) and 35 s (2,890 k-points) on 16 vCPUs (AMD EPYC)."]}}